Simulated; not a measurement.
{"formula": "Mg2SiO4", "space_group": "Pnma", "property": "point defect", "of": {"defect": "N on O's site", "site": ["O", "4c", 0.4085, 0.25, 0.2659]}, "method": {"name": "HSE06 supercell at one k-point, with the atoms held where r²SCAN left them after a search in PBEsol, and corrected for its size", "program": "VASP 6.6.1, with our DFT code for the band gap and the permittivities, and pydefect 0.10.1 for the correction", "known_error": "Only two deep acceptors' levels were checked, which were 0.06 and 0.13 eV deeper than measured."}, "notes": ["Each charge's spin was chosen in PBEsol, at a k-point that splits degenerate levels, so a higher one may be the true one. Only the nearest neighbours are listed, so longer bonds may be left out.", "The remaining notes are on the crystal's structure and ground state.", "The gap in r²SCAN is typically 20 to 30% too narrow, by our tests."], "caution": "Some of these results are doubtful; see the notes after them.", "structure": {"cell": {"a": 10.184, "b": 5.974, "c": 4.752}, "sites": [["Mg", "4a", 0, 0, 0], ["Mg", "4c", 0.2232, 0.25, 0.4913], ["Si", "4c", 0.4062, 0.25, 0.9259], ["O", "4c", 0.0535, 0.25, 0.7221], ["O", "4c", 0.4085, 0.25, 0.2659], ["O", "8d", 0.163, 0.5326, 0.2764]], "relaxed_in": "r²SCAN", "starting_structure": "a measured one from the Crystallography Open Database"}, "values": {"host_band_gap_eV": 6.7, "stable_charges": [1, 0, -1], "transition_levels": [{"charges": "+1/0", "above_valence_band_eV": 0.96, "below_conduction_band_eV": 5.73}, {"charges": "0/-1", "above_valence_band_eV": 2.76, "below_conduction_band_eV": 3.94}]}, "ground_state": {"method": "r²SCAN", "program": "our DFT code", "energy_above_hull_meV_per_atom": 0, "magnetic_order": "none"}, "notes_on_the_results": {"notes": ["Charges from +1 to −1 were calculated, in a supercell of 112 atoms whose images lie 11.2 Å apart. There, at one mean-value k-point, away from Γ, VASP relaxed ten defect structures with PBEsol, and then, with r²SCAN, the best at each charge that the defect held. A relaxation stops, often at its first step in the second functional, once it is predicted to gain under 4 meV more in the first or 8 meV in the second, and that gain is counted. One that runs out of steps may have up to 50 meV left. The size correction (after Kumagai and Oba) uses a static permittivity of 6.7 to 7.2 by axis. Of three sites it is on the one that is lowest at a charge of −1, by 0.30 and 0.30 eV in PBEsol. Its other charges were started only there, and on another site its levels may differ.", "VASP then ran HSE06 on three of the defect's structures and on the perfect cell, with the atoms held. Those are the states that were stable in r²SCAN or might become so, and the hybrid hasn't tested any other charge. The valence-band top is the perfect cell's highest level, moved by r²SCAN's step from its k-point to the true top, and the gap of 6.7 eV is HSE06's by our DFT code.", "As the Fermi level rises through the gap, the defect's charge goes from +1 to 0, then −1. (+1/0) lies 0.96 eV above the valence-band top and 5.73 eV below the conduction-band bottom. (0/−1) lies 2.76 eV above the valence-band top and 3.94 eV below the conduction-band bottom.", "Counting from the valence-band top, the study from r²SCAN's energies, in the same gap, has (+1/0) at 1.08 eV; (0/−1) at 2.87 eV.", "At a charge of −1, it has 1 Si at 1.62 Å and 3 Mg at 2.01 to 2.07 Å, where O had 1 Si at 1.62 Å and 3 Mg at 2.08 to 2.17 Å. At a charge of 0, with one unpaired electron and 78% of the atoms' spin on one N, it has 1 Si at 1.68 Å and 3 Mg at 2.12 to 2.15 Å, where O had 1 Si at 1.62 Å and 3 Mg at 2.08 to 2.17 Å. At a charge of +1, with two unpaired electrons and 76% of the atoms' spin on one N, it has 1 Si at 1.74 Å and 3 Mg at 2.24 to 2.38 Å, where O had 1 Si at 1.62 Å and 3 Mg at 2.08 to 2.17 Å.", "HSE06 often makes so wide a gap too narrow, by a few tenths of an eV or, in the widest, by over 2 eV, so levels may lie further from one edge or both than is given, and one just inside the true gap may be missed.", "The remaining notes are on the crystal's structure and ground state.", "Only estimates put some other structures of this formula higher, so one may still be lower. They rest partly on a stored DFT result in ABINIT's r²SCAN, shifted by a fit to the scale of our DFT code's r²SCAN, and partly on structures that a learned potential relaxed, and DFT didn't."]}, "run_times": {"this_property": ["Our DFT code, r²SCAN single point (28 atoms, 36 k-points): 11 s on 4 vCPUs (AMD EPYC).", "Our DFT code, HSE06 single point (28 atoms, 16 k-points): 35 s on 16 vCPUs (AMD EPYC).", "Our DFT code, r²SCAN single point with band energies (28 atoms, 90 k-points, bands at 4 k-points): 19 s on 4 vCPUs (AMD EPYC).", "Our DFT code, r²SCAN DFPT Γ-point phonons, permittivity and Born charges with their ground state (28 atoms, 36 k-points, further k-points of its own for the field's response): 73 s on 16 vCPUs (Intel Xeon).", "pydefect, finite-size charge corrections, 11 runs: 2 to 3 s each on 4 vCPUs (AMD EPYC), summing to 26 s.", "Its runs, timed or not, include those on the perfect crystal, and the semilocal search for the defect's structures."]}}